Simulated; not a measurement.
{"formula": "Ce3CdAlS7", "space_group": "P6_3", "property": "surface energy and band edges", "of": {"face": "(1 0 -1 0)", "termination": "half a plane of Cd, with 2 S at 0.88 Å beneath it as cut"}, "method": {"name": "r²SCAN on a slab", "program": "dft"}, "notes": ["The cut leaves half of one plane on each side, and a face that ends in a whole plane can have very different values.", "The slab is bare and stoichiometric. A learned potential (PET-OMat) chose its cut and starting positions, from which r²SCAN relaxed it.", "The remaining notes are on the crystal's structure and ground state.", "r²SCAN leaves the 4f electron of trivalent Ce at the Fermi level, which can make an insulator a metal. A partly filled 4f shell has several states in r²SCAN, and a calculation can end in one that is up to 0.1 eV per atom above the lowest.", "r²SCAN can choose the wrong magnetic order, or give one to a crystal that really has none."], "caution": "Some of these results are doubtful; see the notes after them.", "structure": {"cell": {"a": 10.148, "c": 6.204}, "sites": [["Ce", "6c", 0.142, 0.3783, 0], ["Cd", "2a", 0, 0, 0.2911], ["Al", "2b", "1/3", "2/3", 0.421], ["S", "2b", "1/3", "2/3", 0.782], ["S", "6c", 0.0985, 0.2502, 0.556], ["S", "6c", 0.1018, 0.5809, 0.2712]], "relaxed_in": "r²SCAN", "starting_structure": "a calculated one from the Materials Project", "slab": {"atoms": 48, "thickness_A": 17.6, "surface_cell": {"a": 6.2, "b": 10.15, "gamma": 90.0}}}, "values": {"surface_energy_J_per_m2": null, "ionisation_energy_eV": null, "electron_affinity_eV": null}, "ground_state": {"method": "r²SCAN", "program": "dft", "energy_above_hull_meV_per_atom": 20, "magnetic_order": "ferromagnetic", "kind_of_order_is_decided_in_this_method": false}, "notes_on_the_results": {"notes": ["Those differ slightly, which adds to the error of any difference between the runs, and can by itself fail a check.", "The slab, or the cell that it's set against, may not have kept the crystal's state of spins and orbitals. So its figures are unreliable, and none is given as a value.", "The cut breaks 9.5 Cd–S (2.65 to 2.76 Å) and 9.5 Ce–S (2.93 to 3.05 Å) bonds per nm², besides 3.2 Cd–Cd (3.10 Å) contacts, for the two new faces together.", "The remaining notes are on the crystal's structure and ground state.", "The magnetic order is undecided, since the runs disagree on how the lowest states rank.", "Beside the open 4f shell of trivalent Ce, the gap in r²SCAN usually opens at the 4f levels, and one of this size was typically a third of HSE06's in our tests."], "on_the_method": {"known_error": "None applies, since it gives no value."}}, "run_times": {"this_property": ["The learned potential PET-OMat, first guess at the structure, which DFT may not use (24 atoms): 9 s on 4 vCPUs (AMD EPYC).", "The learned potential PET-OMat, screening and relaxations of candidate slabs, 4 runs: from 2.1 min (at most 96 atoms, 1 face) to 7.2 min (at most 96 atoms, 12 faces) on 16 vCPUs, summing to 15 min.", "r²SCAN single point, 5 runs (spin-polarised): from 3.4 min (24 atoms, 60 k-points) to 33 min (120 atoms, 6 k-points, cell with vacuum) on 16 vCPUs, summing to 77 min.", "r²SCAN single point, 5 runs (spin-polarised, cell with vacuum): from 23 min (72 atoms, 54 k-points) to 1.8 h (120 atoms, 24 k-points) on 32 vCPUs (Intel Xeon), summing to 4.6 h.", "r²SCAN single point (24 atoms, 456 k-points, spin-polarised): 45 s on one H100 GPU.", "r²SCAN relaxation in a fixed cell, 2 runs (72 atoms, spin-polarised, cell with vacuum): 22 min (12 k-points, 6 steps) and 76 min (6 k-points, 28 steps) on 16 vCPUs (Intel Xeon).", "r²SCAN relaxation in a fixed cell (120 atoms, 12 k-points, spin-polarised, cell with vacuum, 7 steps): 47 min on 32 vCPUs (Intel Xeon).", "r²SCAN single point with band energies (120 atoms, 24 k-points, bands at 14 k-points, spin-polarised, cell with vacuum): 86 min on 32 vCPUs (Intel Xeon).", "HSE06 single point with band energies (24 atoms, 16 k-points, bands at 4 k-points, spin-polarised): 38 min on 16 vCPUs (AMD EPYC).", "r²SCAN single point with band energies (24 atoms, 16 k-points, bands at 1 k-point, spin-polarised): 14 min on 4 vCPUs (AMD EPYC).", "r²SCAN single point with band energies (24 atoms, 45 k-points, bands at 1 k-point, spin-polarised): 14 min on 16 vCPUs (Intel Xeon).", "HSE06 single point, with its SCF unconverged, 2 runs (72 atoms, 4 k-points, spin-polarised, cell with vacuum): 95 min to 2.3 h each on 32 vCPUs (Intel Xeon).", "r²SCAN single point, with its SCF unconverged (24 atoms, 60 k-points, spin-polarised): 18 min on 4 vCPUs (AMD EPYC 9R45).", "r²SCAN single point, with its SCF unconverged, 5 runs (spin-polarised): from 31 min (72 atoms, 9 k-points, cell with vacuum) to 2.5 h (72 atoms, 36 k-points, cell with vacuum) on 16 vCPUs, summing to 5.3 h.", "r²SCAN single point, 3 runs (spin-polarised): from 11 min (24 atoms, 54 k-points) to 91 min (48 atoms, 15 k-points, cell with vacuum) on 16 vCPUs, summing to 2.1 h.", "r²SCAN single point, 2 runs (spin-polarised): 2.1 h (24 atoms, 432 k-points) and 3.5 h (72 atoms, 9 k-points, cell with vacuum) on 32 vCPUs (Intel Xeon).", "r²SCAN relaxation in a fixed cell, with its SCF unconverged (48 atoms, 12 k-points, spin-polarised, cell with vacuum): 24 min on 16 vCPUs (Intel Xeon).", "r²SCAN relaxation in a fixed cell (48 atoms, 12 k-points, spin-polarised, cell with vacuum, 8 steps): 2.2 h on 32 vCPUs (Intel Xeon).", "r²SCAN single point, unfinished (72 atoms, 9 k-points, spin-polarised, cell with vacuum): 5.0 h on 32 vCPUs (Intel Xeon).", "r²SCAN single point, out of memory (72 atoms, 36 k-points, spin-polarised, cell with vacuum): 3 s on 32 vCPUs (Intel Xeon).", "r²SCAN single point with band energies, with its SCF unconverged (24 atoms, 45 k-points, bands at 1 k-point, spin-polarised): 10 min on 16 vCPUs (Intel Xeon).", "Together these used 948 vCPU-hours and 45 s of an H100.", "These runs were for 6 cuts of its faces together."]}}